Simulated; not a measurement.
{"formula": "Ga2O3", "space_group": "Pbcn", "property": "point defect", "of": {"defect": "Cr on Ga's site"}, "method": {"name": "HSE06 supercell at one k-point, with the atoms held where r²SCAN left them after a search in PBEsol, and corrected for its size", "program": "VASP 6.6.1, with our DFT code for the band gap and the permittivities, and pydefect 0.10.1 for the correction", "known_error": "Twelve levels of V to Ni in five semiconductors, none an oxide or halide, lay 0.2 eV too near the valence band on average and up to 0.75."}, "notes": ["Charges from +3 to −1 were calculated, in a supercell of 80 atoms whose images lie 10.0 Å apart. There, at one mean-value k-point, away from Γ, VASP relaxed 34 defect structures with PBEsol, and then, with r²SCAN, the best at each charge that the defect held. A relaxation stops, often at its first step in the second functional, once it is predicted to gain under 4 meV more in the first or 8 meV in the second, and that gain is counted. One that runs out of steps may have up to 50 meV left. The size correction (after Kumagai and Oba) uses a static permittivity of 13.2 to 19.3 by axis.", "VASP then ran HSE06 on four of the defect's structures and on the perfect cell, with the atoms held. Those are the states that were stable in r²SCAN or might become so, with any other spin that lay lowest in PBEsol but that neither of the two could hold, and the hybrid hasn't tested any other charge. The valence-band top is the perfect cell's highest level, moved by r²SCAN's step from its k-point to the true top, and the gap of 4.3 eV is HSE06's by our DFT code.", "Only the nearest neighbours are listed, so longer bonds may be left out.", "The remaining notes are on the crystal's structure and ground state.", "The gap in r²SCAN is typically 20 to 30% too narrow, by our tests."], "caution": "Some of these results are doubtful; see the notes after them.", "structure": {"cell": {"a": 7.351, "b": 4.996, "c": 5.11}, "sites": [["Ga", "8d", 0.1138, 0.2473, 0.0286], ["O", "4c", 0, 0.9525, 0.25], ["O", "8d", 0.1538, 0.3925, 0.3971]], "relaxed_in": "r²SCAN", "starting_structure": "a calculated one from the Materials Cloud three-dimensional crystals database, as copied in the data set Massive Atomic Diversity"}, "values": {"host_band_gap_eV": 4.3, "stable_charges": [3, 2, 1, 0], "transition_levels": [{"charges": "+3/+2", "above_valence_band_eV": 0.11, "below_conduction_band_eV": 4.19}, {"charges": "+2/+1", "above_valence_band_eV": 0.69, "below_conduction_band_eV": 3.61}, {"charges": "+1/0", "above_valence_band_eV": 1.46, "below_conduction_band_eV": 2.84}]}, "ground_state": {"method": "r²SCAN", "program": "our DFT code", "energy_above_hull_meV_per_atom": 77, "magnetic_order": "none"}, "notes_on_the_results": {"notes": ["As the Fermi level rises through the gap, the defect's charge goes from +3 to +2, then +1, then 0. (+3/+2) lies 0.11 eV above the valence-band top and 4.19 eV below the conduction-band bottom. (+2/+1) lies 0.69 eV above the valence-band top and 3.61 eV below the conduction-band bottom. (+1/0) lies 1.46 eV above the valence-band top and 2.84 eV below the conduction-band bottom. No negative state was found to be stable in the gap.", "Counting from the valence-band top, the study from r²SCAN's energies, in the same gap, has (+3/+2) at 0.80 eV; (+2/+1) at 1.28 eV; (+1/0) at 1.90 eV.", "At a charge of +3, it has 6 O at 1.69 to 2.11 Å, where Ga had 6 O at 1.93 to 2.13 Å. At a charge of +2, with one unpaired electron and 81% of the atoms' spin on one Cr, it has 6 O at 1.75 to 2.09 Å, where Ga had 6 O at 1.93 to 2.13 Å. At a charge of +1, with two unpaired electrons and 91% of the atoms' spin on one Cr, it has 6 O at 1.82 to 2.03 Å, where Ga had 6 O at 1.93 to 2.13 Å. At a charge of 0, with three unpaired electrons and 96% of the atoms' spin on one Cr, it has 6 O at 1.93 to 2.04 Å, where Ga had 6 O at 1.93 to 2.13 Å.", "At a charge of +3, HSE06 leaves a force of 1.3 eV/Å, net of any in the perfect cell, on an atom, so that state might gain up to some tenths of an eV by relaxing.", "At a charge of +1 and −1 at least one starting structure didn't settle, or rearranged the whole cell, and is left out. Where Cr has a partly filled d or f shell, its levels are less sure, since its structures and spins come from semilocal functionals, and a hybrid too can misplace such a shell. That near the valence-band top, and at so high a charge, (+3/+2) may not lie in the gap at all, given the error of the correction for the cell's size.", "In the study in r²SCAN, the last hole at a charge of +3 is bound hardly more deeply, if at all, than one that traps itself in the perfect crystal, which gains 0.76 eV with its self-interaction avoided. So it may belong or pass to the host, and that charge may not be stable. HSE06 often makes so wide a gap too narrow, by a few tenths of an eV or, in the widest, by over 2 eV, so levels may lie further from one edge or both than is given, and one just inside the true gap may be missed.", "The remaining notes are on the crystal's structure and ground state.", "The crystal lies 77 meV per atom above another structure of this formula, a measured one (COD 2004987) in space group C2/m."]}, "run_times": {"this_property": ["Our DFT code, r²SCAN single point (20 atoms, 75 k-points): 8 s on 4 vCPUs (AMD EPYC).", "Our DFT code, HSE06 single point with band energies (20 atoms, 36 k-points, bands at 4 k-points): 67 s on 16 vCPUs (AMD EPYC).", "Our DFT code, r²SCAN single point with band energies (20 atoms, 96 k-points, bands at 4 k-points): 11 s on 4 vCPUs (AMD EPYC).", "Our DFT code, r²SCAN DFPT Γ-point phonons, permittivity and Born charges with their ground state (20 atoms, 75 k-points, further k-points of its own for the field's response): 37 s on 16 vCPUs (AMD EPYC).", "pydefect, finite-size charge corrections, 26 runs: 1 to 3 s each on 4 vCPUs (AMD EPYC), summing to 59 s.", "Its runs, timed or not, include those on the perfect crystal, and the semilocal search for the defect's structures."]}}